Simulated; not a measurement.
{"formula": "Ba4In2Se2S5", "space_group": "P4/mbm", "property": "band gap under pressure", "method": {"name": "r²SCAN+rVV10, from cells of slightly less and more volume with the shape and atoms relaxed, at 0 K", "program": "dft", "known_error": "In our tests of r²SCAN on nine mostly stiff crystals without moments, the gap's dE/d ln V was on average 1.0 eV from the measured one and its dE/dP 7 meV per GPa, though a soft crystal's error per GPa can be many times that."}, "notes": ["The remaining notes are on the crystal's structure and ground state.", "The gap in r²SCAN+rVV10 is typically 20 to 30% too narrow, by our tests."], "caution": "Some of these results are doubtful; see the notes after them.", "structure": {"cell": {"a": 8.26, "c": 10.847}, "sites": [["Ba", "4e", 0, 0, 0.2905], ["Ba", "4g", 0.1566, 0.6566, 0], ["In", "4f", 0, 0.5, 0.3464], ["Se", "4h", 0.1738, 0.6738, 0.5], ["S", "2a", 0, 0, 0], ["S", "8k", 0.3416, 0.8416, 0.2006]], "relaxed_in": "r²SCAN+rVV10", "starting_structure": "a guess, made by putting other elements into another crystal's structure, and relaxing or resizing it with learned potentials"}, "values": {"gap_slope_with_pressure_meV_per_GPa": -12.1, "gap_slope_with_log_volume_eV": 0.46, "least_direct_gap_slope_with_log_volume_eV": 0.51, "hydrostatic_bulk_modulus_GPa": 38.4}, "ground_state": {"method": "r²SCAN+rVV10", "program": "dft", "energy_above_hull_meV_per_atom": 0, "band_gap_eV": 2.63, "magnetic_order": "none"}, "notes_on_the_results": {"notes": ["With 2% less and more volume (steps of 0.02 in ln V), and the shape and atoms relaxed, the pressure changes by +0.80 and −0.73 GPa, which is a bulk modulus of 38.4 GPa. Each 1% of volume changes a by 0.37% and c by 0.26%.", "The r²SCAN+rVV10 gap changes by −12 meV when squeezed and by +7 meV when stretched, so dE/d ln V is 0.46 eV and dE/dP is −12.1 meV per GPa. The two sides differ, so that slope is rough.", "The least direct gap changes by −13 meV when squeezed and by +8 meV when stretched, so its dE/d ln V is 0.51 eV and its dE/dP is −13.3 meV per GPa. The two sides differ, so that slope is rough.", "A slope of under 1 eV in the volume is within the method's error, so even its sign is unsure."]}, "run_times": {"this_property": ["r²SCAN+rVV10 relaxation in a fixed cell, 5 runs (26 atoms, 64 k-points): from 23 s (3 steps) to 33 s (4 steps) on 16 vCPUs (AMD EPYC), summing to 2.4 min.", "r²SCAN+rVV10 single point with band energies, 3 runs (26 atoms, 3×3×3 k-mesh, bands at 23 k-points): 14 to 23 s each on 16 vCPUs (AMD EPYC), summing to 54 s.", "Together these used 52 vCPU-minutes."]}}